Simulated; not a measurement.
{"formula": "BaZnTe2O7", "space_group": "Ama2", "property": "vacancy", "of": {"defect": "Te vacancy", "site": ["Te", "4b", 0.25, 0.4266, 0.2547], "charge": 0}, "method": {"name": "r²SCAN supercell, relaxed in a fixed cell", "program": "dft", "known_error": "In 25 pure metals the vacancy's energy was 0.3 eV from the measured one on average and up to 1.1 eV off, and five vacancies other than O's in compounds with a gap were 0.2 to 1.1 eV too low; no alloy or metallic compound was checked, and of magnetic compounds only two oxides, whose O vacancies were 0.3 and 0.9 eV too high."}, "notes": ["It is in a supercell of 88 atoms that repeats every 10.2 Å.", "In the compound the chemical potential of Te is at most its element's, and wherever it is lower, the vacancy costs less by as much.", "Only the neutral defect was calculated, though in a crystal with a gap a charged one may cost less.", "An element's sites are numbered in the order in which the structure lists them.", "The values leave out spin–orbit coupling.", "The remaining notes are on the crystal's structure and ground state.", "The gap of an oxide of Zn, Cd, In or tetravalent Sn in r²SCAN is often half the real one."], "structure": {"cell": {"a": 5.56, "b": 15.405, "c": 7.323}, "sites": [["Ba", "4b", 0.25, 0.2105, 0], ["Zn", "4b", 0.25, 0.1152, 0.4838], ["Te", "4b", 0.25, 0.4223, 0.7385], ["Te", "4b", 0.25, 0.4266, 0.2547], ["O", "4a", 0, 0, 0.1287], ["O", "4b", 0.25, 0.3654, 0.4985], ["O", "4b", 0.25, 0.4841, 0.9669], ["O", "8c", 0.006, 0.1443, 0.6894], ["O", "8c", 0.0061, 0.3442, 0.8092]], "relaxed_in": "r²SCAN", "starting_structure": "a measured one from the Crystallography Open Database"}, "values": {"formation_energy_with_its_atom_put_in_its_element_eV": 5.27, "the_same_with_no_atom_moved_eV": 9.03, "element_as": "trigonal Te (space group P3_121)", "change_of_net_moment_muB": 2.0}, "ground_state": {"method": "r²SCAN", "program": "dft", "energy_above_hull_meV_per_atom": 0, "magnetic_order": "none"}, "notes_on_the_results": {"notes": ["Of the sites that DFT relaxed, the cheapest is Te2.", "Relaxing moves the nearest atoms: 3 O by between 0.52 Å inwards and 0.18 Å outwards. The distances that shorten by 0.4 Å or more, to under 3.6 Å, are 1 O–O from 2.85 to 1.21 Å and 2 O–O from 3.94 to 3.30 Å.", "The crystal's gap in r²SCAN is 2.44 eV, and the vacancy leaves 2.0 empty states in it, about 1.5 eV above the valence band.", "A learned potential (PET-OMat) gave DFT its first guess. It also pushed the atoms around this vacancy to look for other minima, and the lowest that it reached in that way led DFT to a higher form. Seven further starting structures for DFT, on one of the sites, had a new bond or two between the vacancy's anions, or one anion moved into the empty site. One of the first kind gave the lowest form. Such a starting structure might lower another site too. Also relaxed: Te2 from a pushed guess, 0.46 eV higher (its largest move is O's 2.04 Å, its shortest new contact is O–O at 1.41 Å and its highest filled level lies about 0.9 eV above the valence band); Te2 from a starting structure with bonded anions, 0.88 eV higher (its largest move is O's 1.86 Å, its shortest new contact is O–O at 1.29 Å and its highest filled level lies about 0.5 eV above the valence band); Te2 from a starting structure with an anion in the empty site, 1.68 eV higher (its largest move is O's 1.80 Å, its shortest new contact is O–O at 1.38 Å and its highest filled level lies about 0.9 eV above the valence band); Te2 from a starting structure with bonded anions, 1.83 eV higher; Te2 from a starting structure with an anion in the empty site, 1.96 eV higher; Te2 from a starting structure with bonded anions, 2.20 eV higher; Te2 from the undistorted crystal, 3.34 eV higher. A further site was relaxed only with that potential, which puts Te1 higher, though it can misrank them."]}, "run_times": {"this_property": ["The learned potential PET-OMat, relaxations of a supercell with a vacancy (87 atoms, 2 defect positions): 2.9 min on 16 vCPUs (AMD EPYC).", "r²SCAN relaxation in a fixed cell, 13 runs (9 k-points): from 41 s (88 atoms, 7 steps) to 3.8 min (87 atoms, 29 steps) on 16 vCPUs (AMD EPYC), summing to 25 min.", "r²SCAN single point, 22 runs (87 atoms): from 30 s (9 k-points) to 2.0 min (9 k-points, spin-polarised) on 16 vCPUs (AMD EPYC), summing to 26 min.", "r²SCAN single point, 2 runs (22 atoms): 21 s (36 k-points) and 34 s (72 k-points) on 4 vCPUs (AMD EPYC).", "Together these used 14 vCPU-hours.", "Its runs, timed or not, include those on the perfect crystal, but not any shared ones behind its element's energy."]}}